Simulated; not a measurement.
{"formula": "AgGa", "space_group": "Pmmn", "property": "Bader charges", "method": {"name": "r²SCAN, with Bader's analysis of the density", "program": "our DFT code", "known_error": "In our tests on over 100 crystals, our DFT code's and VASP's mean charges of an element differed by 0.01 e in the median, and by about 0.3 e at most, in perchlorates, where our DFT code's match a calculation with all the electrons."}, "notes": ["A Bader charge is not an oxidation state: in a salt it's usually smaller, and in an alloy it also counts how the atoms share the space.", "Our own script averages the atoms' charges, and gives any maximum of the density on a bond between two like atoms of a non-metal or metalloid to those atoms.", "Electrons between the atoms, as in an electride, count as an atom's unless the density has a maximum there."], "caution": "The crystal's structure or ground state is in some doubt; see the notes after the results.", "structure": {"origin_choice": 2, "cell": {"a": 2.918, "b": 4.851, "c": 4.792}, "sites": [["Ag", "2a", 0.25, 0.25, 0.1017], ["Ga", "2b", 0.25, 0.75, 0.4019]], "relaxed_in": "r²SCAN", "starting_structure": "a calculated one from the Alexandria database"}, "values": {"mean_charges_e": {"Ag": -0.15, "Ga": 0.15}, "mean_basin_volumes_Å3": {"Ag": 17.8, "Ga": 16.1}}, "ground_state": {"method": "r²SCAN", "program": "our DFT code", "energy_above_hull_meV_per_atom": 34, "magnetic_order": "none"}, "notes_on_the_results": {"notes": ["The remaining notes are on the crystal's structure and ground state.", "Another structure of this formula, one built by analogy with a form of AuGa, in space group Pnma, lies 6 meV per atom below the crystal."]}, "run_times": {"this_property": ["Our DFT code, r²SCAN single point with Bader charges (4 atoms, 3,000 k-points): 40 s on 4 vCPUs (Intel Xeon)."]}}